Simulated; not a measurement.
{"formula": "Bi2CuO4", "space_group": "I4cm", "property": "piezoelectric response", "method": {"name": "r²SCAN, from the Berry phases and stresses of strained cells, the Born charges and the vibrations at Γ, at 0 K, with those charges from Berry phases, and with the electronic permittivity in HSE06, in its magnetic order", "program": "dft", "known_error": "In our tests of r²SCAN on three crystals like wurtzite, d₃₃ was 2 to 20% from the measured one, and a soft crystal's coefficients, or those whose electrons' and atoms' parts largely cancel, can be much further off; none of those tests was on a magnet."}, "notes": ["Perturbation theory here doesn't take r²SCAN with spin, so the electronic permittivity, on which k² and g rest in part, is HSE06's. In our tests HSE06's electronic permittivity was 5% below the measured one in MnO, and 7 to 25% below PBEsol+U's in four oxides.", "The coefficients are the independent ones of one domain, in Voigt's notation, with x along a and y in the plane of a and b. e is for a held strain, and d for a free crystal. Both change sign in the inverted crystal.", "The values leave out spin–orbit coupling.", "The remaining notes are on the crystal's structure and ground state.", "A real form can lie above another if it is made at high pressure or temperature. DFT can also misrank two forms, as r²SCAN puts rutile above anatase, and hcp Co above bcc.", "r²SCAN binds monovalent Cu in oxides too weakly against divalent Cu and the metal, by about 0.1 eV for each Cu atom in our test against measurement. So it makes Cu₂O unstable against CuO and Cu, though the real one is stable.", "r²SCAN can choose the wrong magnetic order, or give one to a crystal that really has none."], "caution": "The crystal's structure or ground state is in some doubt; see the notes after the results.", "values": {"largest_longitudinal_e_C_per_m2": 0.73, "largest_longitudinal_d_pC_per_N": 13.3, "largest_shear_d_pC_per_N": 26.8, "size_of_hydrostatic_d_pC_per_N": 14.6, "largest_longitudinal_g_mV_m_per_N": 111, "largest_thickness_coupling_k2_percent": 6.9, "largest_shear_thickness_coupling_k2_percent": 9.1, "largest_clamped_film_e31f_C_per_m2": 0.83, "largest_harvesting_figure_GPa": 5.2, "e_C_per_m2": {"e15": -0.37, "e31": -0.79, "e33": -0.52}, "d_pC_per_N": {"d15": -26.8, "d31": -4.4, "d33": -5.9}, "elastic_constants_GPa": {"C11": 115, "C12": 76.7, "C13": -6.9, "C33": 99.0, "C44": 13.7, "C66": 65.9}}, "structure": {"cell": {"a": 8.858, "c": 5.532}, "sites": [["Bi", "8c", 0.1696, 0.6696, 0], ["Cu", "4a", 0, 0, 0.2046], ["O", "16d", 0.1119, 0.1861, 0.1893]], "relaxed_in": "r²SCAN", "starting_structure": "a calculated one from the Alexandria database"}, "ground_state": {"method": "r²SCAN", "program": "dft", "energy_above_hull_meV_per_atom": 88, "magnetic_order": "antiferromagnetic"}, "notes_on_the_results": {"notes": ["The longitudinal e is largest in size along any direction 45° from c, at −0.73 C/m². Of that, +0.07 comes from the electrons with the atoms held, and −0.80 from the atoms' shifts.", "A plate's most nearly longitudinal thickness vibration has a coupling k² of up to 6.9%, with the plate's normal along (x, y, z) = (0.68, 0.00, 0.73). Along it, the static permittivity with the cell held is 13.0, and the stiffness against stretching is 63 GPa. A shear thickness vibration's k² is up to 9.1%, with the normal along any direction normal to c. Its motion is along (x, y, z) = (0.00, 0.00, 1.00) if the normal lies along x, with an e of 0.37 C/m² in size and a stiffness at zero field of 13.7 GPa. The static permittivity along that normal is 11.2.", "In a film that its substrate holds in the plane, the transverse coefficient e₃₁,f, which is the charge on its faces for a stretch in the plane, is up to 0.83 C/m² in size, with the film's normal along c. With that normal, e₃₁,f is −0.83 C/m² for any stretch in the plane. Of the −0.83, −0.30 comes from the electrons with the atoms held, and −0.53 from the atoms' shifts, to which the vibration at 222 cm⁻¹ (74% O and 16% Bi, by kinetic energy) gives −0.50. The harvesting figure e₃₁,f²/ε is up to 5.2 GPa, with the normal along c, where the film's relative permittivity is 14.9.", "In size, the largest longitudinal d is 13.3 pC/N, along any direction 50° from c. The largest voltage coefficient g of a plate with electrodes on its faces, which is d over the free crystal's permittivity, both along its normal, is 111 mV m/N, along any direction 53° from c. The largest shear coefficient of any cut is 26.8 pC/N in size, with the field along any direction normal to c, and the shear in a plane that contains the field. The hydrostatic coefficient, which is the polarisation that an equal pressure on all sides gives, is 14.6 pC/N in size. For a field along the polar axis, in whichever sense gives the larger result, the least of the three principal strain coefficients is 4.4 pC/N, so the crystal swells in every direction.", "For comparison, the crystal was relaxed again and calculated wholly in PBEsol, with a U of 7 eV on Cu. Its volume there is 2.2% smaller. Its gap on the k-mesh is then 1.51 eV. That gives a largest longitudinal e of 0.82 C/m² and d of 15.4 pC/N. That relaxation, and any run in PBEsol with phonons or Berry phases, count in this record's times, but not in its values.", "The remaining notes are on the crystal's structure and ground state.", "The crystal lies 88 meV per atom above another structure of this formula, a measured one (COD 1006031) in space group P4/ncc.", "Without a U, the gap in r²SCAN of a compound with moments on an open d shell can be several times too narrow."]}, "run_times": {"this_property": ["r²SCAN finite-difference Γ-point phonons with their ground state (14 atoms, 96 k-points, spin-polarised): 5.6 min on 16 vCPUs (Intel Xeon).", "r²SCAN single point with Berry-phase polarisation, 19 runs (14 atoms, spin-polarised): from 20 s (6×6×6 k-mesh) to 99 s (7×7×7 k-mesh) on 16 vCPUs (Intel Xeon), summing to 19 min.", "HSE06 single point (14 atoms, 45 k-points, spin-polarised): 24 s on 16 vCPUs (AMD EPYC).", "HSE06 DFPT permittivity and Born charges with their ground state (14 atoms, 45 k-points, further k-points of its own for the field's response, spin-polarised): 4.7 min on 32 vCPUs (Intel Xeon).", "PBEsol+U single point, 5 runs (14 atoms, spin-polarised): from 7 s (32 k-points, light settings) to 27 s (180 k-points) on 4 vCPUs, summing to 63 s.", "PBEsol+U search for the lowest filling of the orbitals, 2 runs (14 atoms, 3×3×3 k-mesh, spin-polarised, light settings): 11 to 16 s each on 4 vCPUs (Intel Xeon).", "PBEsol+U relaxation (14 atoms, 45 k-points, spin-polarised, 6 steps): 18 s on 4 vCPUs (Intel Xeon).", "PBEsol+U single point with band energies, 3 runs (14 atoms, 180 k-points, spin-polarised): from 15 s (bands at 34 k-points) to 16 s (bands at 55 k-points) on 16 vCPUs (AMD EPYC), summing to 47 s.", "PBEsol+U single point with band energies, 2 runs (14 atoms, 180 k-points, spin-polarised): 32 s (bands at 17 k-points) and 41 s (bands at 23 k-points) on 4 vCPUs (Intel Xeon).", "PBEsol+U DFPT Γ-point phonons, permittivity and Born charges with their ground state (14 atoms, 81 k-points, further k-points of its own for the field's response, spin-polarised): 2.3 min on 16 vCPUs (Intel Xeon).", "PBEsol+U single point with Berry-phase polarisation (14 atoms, 6×6×6 k-mesh, spin-polarised): 37 s on 4 vCPUs (Intel Xeon).", "PBEsol+U single point with Berry-phase polarisation, 4 runs (14 atoms, 6×6×6 k-mesh, spin-polarised): 34 s to 1.7 min each on 16 vCPUs (Intel Xeon), summing to 3.9 min.", "Together these used 11 vCPU-hours."]}}